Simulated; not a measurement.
{"formula": "NbAs", "space_group": "Pnma", "property": "Bader charges", "method": {"name": "r²SCAN, with Bader's analysis of the density", "program": "our DFT code", "known_error": "In our tests on over 100 crystals, our DFT code's and VASP's mean charges of an element differed by 0.01 e in the median, and by about 0.3 e at most, in perchlorates, where our DFT code's match a calculation with all the electrons."}, "notes": ["A Bader charge is not an oxidation state: in a salt it's usually smaller, and in an alloy it also counts how the atoms share the space.", "Our own script averages the atoms' charges, and gives any maximum of the density on a bond between two like atoms of a non-metal or metalloid to those atoms.", "Electrons between the atoms, as in an electride, count as an atom's unless the density has a maximum there."], "structure": {"cell": {"a": 6.3, "b": 3.535, "c": 6.494}, "sites": [["Nb", "4c", 0.0059, 0.25, 0.1863], ["As", "4c", 0.2014, 0.25, 0.5779]], "relaxed_in": "r²SCAN", "starting_structure": "a calculated one from the Alexandria database"}, "values": {"mean_charges_e": {"Nb": 1.11, "As": -1.11}, "mean_basin_volumes_Å3": {"Nb": 14.8, "As": 21.3}}, "ground_state": {"method": "r²SCAN", "program": "our DFT code", "energy_above_hull_meV_per_atom": 69, "magnetic_order": "none"}, "notes_on_the_results": {"notes": ["The remaining notes are on the crystal's structure and ground state.", "The crystal lies 69 meV per atom above another structure of this formula, a measured one (COD 1537320) in space group I4_1md."]}, "run_times": {"this_property": ["Our DFT code, r²SCAN single point with Bader charges (8 atoms, 576 k-points): 38 s on 4 vCPUs (AMD EPYC)."]}}